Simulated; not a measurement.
{"formula": "Zr12Al3Sb", "space_group": "Pmmm", "property": "Mössbauer parameters", "of": {"nucleus": "121Sb"}, "method": {"name": "r²SCAN", "program": "dft", "known_error": "In our tests its isomer shifts missed 16 measured ones by 0.5 mm/s on average, and its quadrupole couplings missed 83 measured ones of various elements, three of them Sb's, by 10% in the median."}, "notes": ["The parameters are for atoms at rest. Velocities are for the γ ray of 37.13 keV. The coupling is eQVzz, for the ground level's tabulated quadrupole moment Q of −543 mb (Stone, IAEA, INDC(NDS)-0833, 2021).", "The hyperfine field rests on the calculated magnetic order, leaves out its orbital and dipolar parts, and isn't given as a value. At Sb in Pd₂MnSb it was 15% too large (Phys. Rev. C 13, OSTI 7362589).", "The isomer shift is against InSb, from the density at the nucleus by a straight line that is fitted to the measured shifts of 16 sites. In our tests that line put InSb itself at +0.47 mm/s, and not at zero. How well it ranks similar crystals hasn't been tested.", "Spin–orbit coupling is left out, which can move the gradients at and beside Sb. In our tests it moved some heavy elements' by next to nothing, and Bi's in Bi₂Se₃ by over half.", "The gradients are those of the magnetic state, whose order, uneven filling of the orbitals or slight distortion can give a site a gradient or an asymmetry that the structure's symmetry forbids."], "caution": "The crystal's structure or ground state is in some doubt; see the notes after the results.", "structure": {"cell": {"a": 5.562, "b": 5.557, "c": 11.141}, "sites": [["Zr", "2m", 0, 0.2502, 0], ["Zr", "2n", 0, 0.2445, 0.5], ["Zr", "2s", 0.5, 0, 0.1238], ["Zr", "2s", 0.5, 0, 0.371], ["Zr", "4x", 0.2478, 0.5, 0.2472], ["Al", "1f", 0.5, 0.5, 0], ["Al", "2q", 0, 0, 0.2523], ["Sb", "1h", 0.5, 0.5, 0.5]], "relaxed_in": "r²SCAN", "starting_structure": "a guess, made by putting other elements into a known structure and scaling its cell"}, "values": {"sites": {"Sb": {"isomer_shift_mm_per_s": 2.47, "quadrupole_coupling_mm_per_s": -0.56, "Vzz_1e21_V_per_m2": 1.29, "asymmetry": 0.25, "Vzz_axis": "along c", "contact_hyperfine_field_T": null}}}, "ground_state": {"method": "r²SCAN", "program": "dft", "energy_above_hull_meV_per_atom": 70, "magnetic_order": "ferromagnetic", "kind_of_order_is_decided_in_this_method": false}, "notes_on_the_results": {"notes": ["At Sb the calculation gives a contact hyperfine field of −5.2 T, counted as positive along the crystal's net spin moment.", "By Löwdin's projections, Sb's valence shell holds 1.47 s and 3.71 p electrons, of which the p orbital along the axis of Vzz holds 1.23 electrons, and the two across it 1.24 each on average. These counts move charge from anions to cations, so they compare only between sites with like neighbours, and to about 0.03 electron. In our tests an imbalance of under 0.2 electron followed the gradient poorly. In a few test crystals an s electron was worth about −19 mm/s of shift, and a p electron +1.", "The remaining notes are on the crystal's structure and ground state.", "The magnetic order is undecided, since the lowest states are too close to rank with confidence. DFT often gives a metal weak moments that the real one lacks, so this one's may not be real."]}, "run_times": {"this_property": ["r²SCAN single point with electric field gradients, 2 runs (16 atoms, spin-polarised): 60 s (294 k-points) and 73 s (512 k-points) on 16 vCPUs (AMD EPYC).", "r²SCAN single point (16 atoms, 294 k-points, spin-polarised): 56 s on 16 vCPUs (AMD EPYC).", "Together these used 50 vCPU-minutes."]}}